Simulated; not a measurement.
{"film": "amorphous Ga–Zn oxide (Ga:Zn = 1:5)", "defect": "an oxygen vacancy", "method": "Plane-wave PAW DFT in VASP 6.6.1, with the potentials In_d, Ga_d_GW, Zn, O and H, at 450 eV, in a periodic amorphous cell of about 72 metal atoms, made self-consistent at the one k-point (¼, ¼, ¼). Each run begins with a rough one in PBEsol, which in a charged cell gives a BRMIX warning, as it starts from neutral atoms. Every run is a single point at a structure that r²SCAN relaxed in our DFT code, in a cell that a learned potential had quenched. A defect's structure is a minimum from a search about one site. It needn't be the lowest there, nor its charge the stable one. The cell has one defect for about 100 O, and a uniform background cancels any charge. Its O are matched to the perfect film's by the least movement, which also names any vacant site, and a distance from the defect is from the nearest of that site and its H. r²SCAN and LAK are meta-GGAs, and HSE06 is a screened hybrid. A quadrupole coupling, as NMR sees it, is C_Q = eQV_zz/h, where V_zz is the largest principal value in size of the electric field gradient at the nucleus, with the atoms at rest and no spin. η is that tensor's asymmetry, from 0 to 1, and near 1 the sign of C_Q means little. Q is 2.85783 for ²H, −25.58 for ¹⁷O, 772 for ¹¹⁵In, 107 for ⁷¹Ga and 122 for ⁶⁷Zn, in mb (Pyykkö, Mol. Phys. 116, 1328, 2018), the last good to 8%. The cores are frozen, so their polarisation is left out. The atoms described are any H, any hydroxyl's O, the nearest metal to any H on metal and, where electrons are trapped, the nearby metal or pair of metals whose spheres gain most s electrons in r²SCAN. Beside an H, those must also match the metals that hold the electrons in our DFT code. If that leaves no O or no metal, the most changed one is added, which is that within 4 Å whose 1s level the defect moves most, up or down. In, Ga and Zn count as bonded to O within 2.65, 2.35 and 2.5 Å, and to H within 2.45, 2.2 and 2.25, and H to O within 1.3.", "film's_making": "The film is modelled by 7 cubic, periodic and stoichiometric cells of 150 atoms, with no surface and no hydrogen of their own. A learned potential cooled each from a melt, at 30 K/ps from 1,900 to 700 K, at no pressure. Most compositions were cooled more slowly, but those like this one then tend to crystallise. 1 more of this film's cells was dropped for beginning to crystallise. r²SCAN relaxed the cells to zero pressure, though a cube keeps a shear stress of about 1 GPa, and aged them: it put a vacancy (neutral, and +2) or a proton at each O, or a hydride beside each metal atom, relaxed, undid that and relaxed again, and kept any form that was over 0.04 eV lower with no O–O or metal–metal bond. A wider search can still find lower ones. A sputtered or ALD film isn't made so, and its structure may differ.", "known_errors": "Against PySCF's r²SCAN with all electrons in 11 small molecules, the gradients at In, Ga and Zn were on average 10 to 12% too small with the usual potentials, and 2 to 4% with semicore ones, which free the next s and p shells. With either they were about 4% too small at O, and 3% too large at H. In four cells of amorphous InGaZnO₄, semicore potentials raised In's by 10%, Ga's by 9% and Zn's by 4%. No value here is corrected for that. In five defects' cells with the usual potentials, a cutoff of 600 eV or four k-points moved an element's in r²SCAN by under 1% on average. No larger cell was tried, and no second code has repeated a film.", "lab_check": "Against seven measured couplings of Zn, Ga and O in crystalline oxides and hydroxides, r²SCAN's median miss was 20%, which misses our bar of 15%, LAK's 20% and HSE06's 18%. r²SCAN's were 20 to 26% too small at three Ga, 43% at the one Zn, and up to 17% too large at three O. With semicore potentials, which we tried afterwards, its median miss was 18%. We found none at In or H, or in a film.", "series": "Quadrupole couplings: oxygen vacancies in amorphous Ga–Zn oxide (Ga:Zn = 1:5)", "cell": {"name": "cell 1, site 76", "atoms_with_no_defect": "Ga12 Zn60 O78", "side_Å": 12.43, "film's_density_g/cm³": 5.27}, "charge": "+2", "metals_about_the_vacant_site_in_the_perfect_film": "Zn4", "atoms_within_4_Å_of_the_defect_or_described_below,_by_their_numbers_in_this_cell,_xyz_in_Å": "the vacant site: 0.00 0.00 0.00; Zn 45: -1.27 -0.35 -1.36; Zn 66: -1.26 -0.66 1.94; O 131: 0.16 -1.55 -1.85; O 116: -1.68 1.44 -1.27; Zn 21: 1.87 -1.73 -0.96; Zn 30: -0.05 2.44 -1.27; O 144: 2.55 -0.93 0.78; O 87: -1.59 1.23 2.01; O 74: 0.31 2.83 0.57; O 101: -2.26 -1.94 -0.81; Ga 11: 0.00 2.21 2.20; O 123: 0.12 -1.82 2.54; Zn 16: -2.77 1.66 0.37; O 146: 1.32 1.13 2.91; Zn 47: 1.85 -2.54 1.70; Zn 15: -0.87 -3.21 -1.42; Zn 55: 2.97 0.20 2.31; O 111: -3.02 -1.26 2.04; Zn 32: 0.53 -1.04 -3.71; O 103: 1.65 2.98 -1.96; Zn 61: 0.74 -0.52 3.89", "about_this_form": ["The film doesn't go back once this defect is undone, so its changes include a lasting rearrangement."], "nuclei": [{"nucleus": "¹⁷O of atom 87", "is": "the most changed O within 4 Å", "neighbours_(and_how_many_O_each_metal_has)": "Ga at 1.87 Å (4 O), Zn at 1.91 Å (3 O), Zn at 2.07 Å (4 O), Zn at 2.10 Å (4 O)", "from_the_defect_Å": 2.84, "in_the_perfect_film": "Ga at 1.83 Å (4 O), Zn at 2.00 Å (4 O), Zn at 2.01 Å (4 O), Zn at 2.30 Å (5 O)", "moved_from_there_Å": 1.05, "in_the_perfect_film_in_r²SCAN": {"C_Q_MHz": 2.47, "η": 0.18}, "C_Q_MHz": {"r²SCAN": 2.6, "LAK": 2.44, "HSE06": 2.69}, "η": {"r²SCAN": 0.2, "LAK": 0.17, "HSE06": 0.23}}, {"nucleus": "⁶⁷Zn of atom 66", "is": "the most changed metal within 4 Å", "neighbours": "O at 1.86, 1.91 and 1.91 Å; nearest metal Zn at 2.80 Å", "from_the_defect_Å": 2.41, "in_the_perfect_film": "O at 1.90, 1.94, 2.01 and 2.04 Å; nearest metal Zn at 2.74 Å", "moved_from_there_Å": 0.48, "in_the_perfect_film_in_r²SCAN": {"C_Q_MHz": -18.9, "η": 0.1}, "C_Q_MHz": {"r²SCAN": 54.3, "LAK": 55.1, "HSE06": 55.3}, "η": {"r²SCAN": 0.12, "LAK": 0.12, "HSE06": 0.14}}], "other_atoms_within_4_Å": {"columns": "the atom (and its neighbours), its distance from the defect in Å, C_Q in MHz in the perfect film in r²SCAN, the same here in r²SCAN, LAK and HSE06, and η here in r²SCAN", "rows": ["Zn 45 (3 O, was 4 O) 1.89 26.4 50.1 50.8 51.2 0.64", "O 131 (Zn4) 2.42 -2.51 -1.77 -1.67 -1.84 0.15", "O 116 (Zn3, was Zn4) 2.55 2.85 3.74 3.50 3.86 0.10", "Zn 21 (4 O, was 5 O) 2.72 -26.1 19.8 20.1 20.2 0.40", "Zn 30 (4 O, was 3 O) 2.75 55.2 35.2 35.4 35.9 0.60", "O 144 (Zn4) 2.83 4.72 4.39 3.99 4.59 0.12", "O 74 (GaZn2) 2.90 -2.50 4.62 4.40 4.77 0.55", "O 101 (GaZn3) 3.09 2.51 2.02 1.94 2.10 0.39", "Ga 11 (4 O) 3.11 17.9 -17.4 -17.3 -18.1 0.51", "O 123 (Zn4) 3.13 2.09 -2.36 -2.23 -2.48 0.78", "Zn 16 (4 O, was 3 O) 3.25 45.0 18.8 19.2 19.3 0.63", "O 146 (GaZn3) 3.39 -2.04 2.21 2.03 2.32 0.76", "Zn 47 (4 O) 3.57 16.6 13.6 13.9 13.9 0.40", "Zn 15 (4 O) 3.61 -21.1 -19.4 -19.7 -20.3 0.48", "Zn 55 (4 O) 3.76 15.3 20.2 20.6 20.6 0.40", "O 111 (Zn3) 3.86 4.47 4.86 4.71 5.01 0.20", "Zn 32 (3 O) 3.89 54.9 52.7 53.5 53.4 0.45", "O 103 (GaZn3, was GaZn2) 3.93 4.69 -2.90 -2.82 -3.00 0.95", "Zn 61 (4 O, was 5 O) 3.99 -18.2 20.4 20.9 21.0 0.92"]}, "run_times": ["r²SCAN ground state, with core levels and field gradients, in VASP, 2 runs (149 to 150 atoms): 291 to 427 s each on 16 vCPUs (AMD EPYC, Intel Xeon).", "LAK ground state, with core levels and field gradients, in VASP (149 atoms): 631 s on 16 vCPUs (AMD EPYC).", "HSE06 ground state, with core levels and field gradients, in VASP (149 atoms): 2,132 s on 16 vCPUs (Intel Xeon)."]}